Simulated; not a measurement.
{"formula": "CsGd(SO4)2", "space_group": "R32", "property": "orbital make-up of the electronic states", "method": {"name": "r²SCAN, with Löwdin's projections of the states", "program": "our DFT code", "known_error": "In our tests on 61 crystals, our DFT code and VASP agreed within 0.05 eV on a centre and 1 point on a share nine times in ten, but another choice of orbitals often changes a share by 10 to 60% of itself, and typically moves a centre by 0.1 eV, or by 0.3 for an early metal's d and 0.7 for a metal's p."}, "notes": ["Our DFT code projects the states on free atoms' orbitals, made orthogonal by Löwdin's method, and our own script averages over energy, so counts and shares are approximate.", "A shell's centre is the mean energy of the middle 80% of its filled states, over all its element's atoms, and its marks are the means around their 10% and 90% points. Its count includes its share of the bonds, so a formally empty shell has one too.", "What a shell has below the lowest energy that is counted, as in the 2s bands of N, O and F, is left out, so its count can be short.", "r²SCAN puts Gd's filled 4f states about 3 eV too high, and its empty ones too low.", "Energies are from the valence-band top, and states are counted down to −12 eV, or −17 for Cs 5p. A shell may have gaps between its marks, so its centre is a mean and needn't be a level. Weight in a distant band can pull a mark far out, and the centre too.", "The shares of the highest filled and the lowest empty state are means over any states that are degenerate with them. Those within 0.3 eV can differ, since a flatter band nearby can outweigh that state.", "The rest of the states lies in shells that aren't named, such as most elements' outer s, or in no orbital, as between the atoms. Most metals' empty p shells aren't projected on, so their neighbours' counts and shares take in part of that weight.", "The empty d shell of Cs isn't projected on, so the other atoms' shares take in part of that weight.", "The d shell of Gd is wide enough to take in part of the neighbours' states, so its weight in the filled states can be too high.", "These states are calculated without spin–orbit coupling, which would split Cs 5p and Gd 4f.", "The remaining notes are on the crystal's structure and ground state.", "The gap in r²SCAN is typically 20 to 30% too narrow, by our tests.", "r²SCAN can choose the wrong magnetic order, or give one to a crystal that really has none."], "caution": "The crystal's structure or ground state is in some doubt; see the notes after the results.", "structure": {"cell": {"a": 5.151, "c": 26.817}, "sites": [["Cs", "3a", 0, 0, 0], ["Gd", "3b", 0, 0, 0.5], ["S", "6c", 0, 0, 0.2397], ["O", "6c", 0, 0, 0.2938], ["O", "18f", 0.0492, 0.6374, 0.8868]], "relaxed_in": "r²SCAN", "starting_structure": "a calculated one, made by putting other elements into a structure from the Materials Project or the Crystallography Open Database and relaxing it with the learned potential PET-OMat"}, "values": {"filled_shells": {"Cs 5p": {"electrons_per_atom": 6.0, "centre_eV": -5.24, "lower_mark_eV": -5.8, "upper_mark_eV": -4.4}, "Gd 5d": {"electrons_per_atom": 1.1, "centre_eV": -4.13, "lower_mark_eV": -8.0, "upper_mark_eV": -0.9}, "Gd 4f": {"electrons_per_atom": 7.1, "centre_eV": -2.62, "lower_mark_eV": -3.0, "upper_mark_eV": -2.1}, "S 3p": {"electrons_per_atom": 1.2, "centre_eV": -5.95, "lower_mark_eV": -6.5, "upper_mark_eV": -3.6}, "O 2p": {"electrons_per_atom": 4.9, "centre_eV": -2.6, "lower_mark_eV": -6.5, "upper_mark_eV": -0.2}}, "shares_within_0.3_eV_of_the_valence_band_top_percent": {"O 2p": 97, "Gd 4f": 1, "Gd 5d": 1, "the rest": 2}, "shares_within_0.3_eV_of_the_conduction_band_bottom_percent": {"Gd 4f": 98, "O 2p": 1, "the rest": 1}, "shares_of_the_highest_filled_state_percent": {"O 2p": 97, "Gd 5d": 1, "the rest": 2}, "shares_of_the_lowest_empty_state_percent": {"Gd 4f": 97, "the rest": 3}, "other_spins_edge_below_the_valence_band_top_eV": 0.0, "other_spins_edge_above_the_conduction_band_bottom_eV": 1.65, "top_and_bottom_have_opposite_spins": false}, "ground_state": {"method": "r²SCAN", "program": "our DFT code", "energy_above_hull_meV_per_atom": 12, "magnetic_order": "ferromagnetic", "kind_of_order_is_decided_in_this_method": false}, "notes_on_the_results": {"notes": ["The highest energy at which Cs 5p holds most of the states is −4.86 eV, and the next band begins 1.55 eV above that.", "The remaining notes are on the crystal's structure and ground state.", "The crystal lies 12 meV per atom above another structure of this formula, one built by analogy with a form of CsYS₂O₈, in space group P-3.", "The magnetic order is undecided, since the lowest states are too close to rank with confidence."]}, "run_times": {"this_property": ["Our DFT code, r²SCAN single point with density of states (12 atoms, 6×6×6 k-mesh, 13×13×13 k-mesh for the density of states, spin-polarised): 94 s on 16 vCPUs (Intel Xeon)."]}}